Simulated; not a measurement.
{"step": "Al(N(CH3)2)3Cl* → Al(N(CH3)2)3* + Cl*", "face": "Ni₂Al₃(10-11)", "about": "Part of a network of reactions for the thermal atomic layer deposition of Ni2Al3 on itself. The slab was cut from the crystal at rev-vdW-DF2's lattice (a = 4.023, c = 4.895 Å), and is 8.5 Å thick, with its lowest 56% of atoms held and Al outermost. In rev-vdW-DF2 it had the lowest surface energy of 27 endings of 9 low-index faces that aren't polar, each in its smallest cell, at chemical potentials midway between those of the film's equilibria with its two neighbouring solids. In rev-vdW-DF2's tests of this slab with Cl, CO and an adatom, a finer k-mesh than the energies' moved an energy of adsorption by up to 0.01 eV (0.9%), a wider cell (where the site was the same) by 0.01 eV (0.9%), and more held layers by 0.04 eV (2.9%), where the percentages are of those energies' mean size.", "method": "Plane-wave PAW DFT in our DFT code. rev-vdW-DF2 made the structures and vibrations, from starts that learned potentials proposed, and r²SCAN+rVV10, optB88-vdW and RPBE are single points on those structures. optB88-vdW is close kin to rev-vdW-DF2, so their agreement shows little, and RPBE has no dispersion, so it binds large fragments too weakly. A star marks what is adsorbed. Each fragment is alone in its cell on a clean face, where a film that grows is crowded and rough. Energies are electronic, with no zero-point energy unless they say so. The slab is Al96Ni48, with its lowest 80 atoms held, in a cell of 1.93 nm² by 27.5 Å, with a dipole correction. Its k-mesh is 2×2 shifted for structures and 3×3 for energies, which are extrapolated from a Gaussian smearing of 0.2 eV. Each energy had a search for lower electronic states. rev-vdW-DF2's also tested for a magnet, and the other methods have spin only where it found one. Wavenumbers are with the slab held still, so by the reduced mass the stretch of a bond to one of its atoms is too low, by up to about half where that atom is much the lighter. Reactants and products are each at their lowest found, and apart, from runs that aren't among those timed here. For a metal complex that any cycle doses, a whole silane, H2, O2, O3 and N2O, that is only among the forms in which it lands from the gas. Atoms count as bonded within 1.22 times the sum of their covalent radii plus 0.1 Å, and hollows of different stacking aren't told apart.", "search": "The learned potential PET-MAD began 18 scans and 40 guesses with the bonds half made, and refined the lowest, which it also tried at 24 other places. Another learned potential climbed from 32 copies of the lowest tops. DFT tried 4 of the lowest paths, and a lower one may exist. Moves between sites and conformers are taken to be faster than the step. One calculator jumped between all these structures, which is the likely cause of any warning on its trajectory's energy.", "known_errors": ["Against 15 barriers of small molecules on Ru, Rh, Ir and NiAl, derived from measurements (three are those of functionals that match molecular beams, one of them RPBE), the mean absolute error was 0.41 eV (46% of the mean size) in rev-vdW-DF2, 0.50 (55%) in r²SCAN+rVV10, 0.35 (39%) in optB88-vdW and 0.16 (18%) in RPBE. On average rev-vdW-DF2 put the 7 from the gas 0.56 eV (77%) too low, the 5 splittings on the surface 0.29 eV (31%) too low and the 3 recombinations 0.28 eV (22%) too high. In rev-vdW-DF2, 29 differences between them of over 0.2 eV (0.87 on average) were 58% off, and 86% had the right sign. So rev-vdW-DF2 missed our pass mark (0.2 eV and 25%, with differences under 50% off and 85% right in sign). RPBE met it. Trends between faces are barely tested. No measured case had a halogen, a precursor or a large ligand, or was on Mo or a silicide.", "In all 26 whole reactions that were checked against tabulated enthalpies (of metal halides, carbonyls and RuO₄), all four methods put the way from the gaseous precursor to the film too far uphill, by a mean 1.6 to 1.9 eV a molecule (47% to 57% of the mean size). Their spread doesn't show this error, and how it's shared among the steps is unknown.", "A random 162 steps were searched again on PET-MAD alone, about three times as hard and from another seed. In rev-vdW-DF2 its top was over 0.1 eV lower (about 14% of a typical barrier) in 24, and that much higher in 11. Only 10 of the lower ones were converged saddles that lead to the products, and those were at most 0.5 eV lower.", "As a test of the program alone, VASP made r²SCAN+rVV10 single points on the same structures for 1099 steps of smaller fragments without spin. Its barriers differed from our DFT code's by a mean 0.004 eV (0.6% of their mean size), and by at most 0.03."], "outcome": "The top is a saddle that was converged on DFT's forces, with a negative curvature along its mode. DFT relaxations from its two sides gave the structures before and after it. Those could stop at 0.05 eV/Å, so either may be a shelf and no true minimum.", "top_above_the_reactants_eV": {"rev-vdW-DF2": 0.85, "r²SCAN+rVV10": 0.9, "optB88-vdW": 0.87, "RPBE": 0.58, "range": "0.32 eV, 40% of their mean size (0.05 eV without RPBE)"}, "reaction_energy_eV": {"rev-vdW-DF2": -0.36, "r²SCAN+rVV10": -0.28, "optB88-vdW": -0.38, "RPBE": -0.86, "range": "0.58 eV, 123% of their mean size (0.10 eV without RPBE)", "signs": "agree"}, "rates": {"about": "By transition-state theory, at kT/h over the highest in free energy of the top and the two sides, with no tunnelling, diffusion or count of equivalent paths. Where two fragments meet, a constant is per site, and is to be multiplied by both coverages. The adsorbate's atoms vibrate harmonically on a rigid slab, with imaginary modes and those under 50 cm⁻¹ raised to that, which understates the entropy of what is loosely bound.", "°C": [200, 300, 400], "forward": {"rev-vdW-DF2_zero_point_change_to_the_top_eV": -0.08, "rev-vdW-DF2_prefactor_over_the_top_at_300_°C_per_s": "5.0e+13", "log10_rate_constant_per_s": {"rev-vdW-DF2": [5.4, 6.9, 8.0], "r²SCAN+rVV10": [4.9, 6.5, 7.6], "optB88-vdW": [5.2, 6.8, 7.9], "RPBE": [8.4, 9.4, 10.1], "range": [3.5, 2.9, 2.5], "range_without_RPBE": [0.5, 0.4, 0.4]}}, "backward": {"rev-vdW-DF2_zero_point_change_to_the_top_eV": 0.02, "rev-vdW-DF2_prefactor_over_the_top_at_300_°C_per_s": "6.8e+11", "log10_rate_constant_per_s": {"rev-vdW-DF2": [-1.4, 0.9, 2.5], "r²SCAN+rVV10": [-1.0, 1.2, 2.8], "optB88-vdW": [-1.7, 0.7, 2.3], "RPBE": [-3.7, -1.0, 0.9], "range": [2.7, 2.2, 1.9], "range_without_RPBE": [0.7, 0.5, 0.5]}}}, "in_rev-vdW-DF2": {"apart": {"Al(N(CH3)2)3Cl*": "Al to 1 Al; N to 1 Al (×3)", "Al(N(CH3)2)3*": "Al to 3 Al; N to 1 Al (×2)", "Cl*": "Cl to 2 Al"}, "along_the_path": {"before": {"eV_against_the_top_on_the_structures_mesh": -0.19, "parting_Al1–Cl29_Å": 2.24, "bonded": "N to 1 Al (×2); Cl to 1 Al"}, "top": {"eV_against_the_top_on_the_structures_mesh": 0.0, "parting_Al1–Cl29_Å": 2.49, "bonded": "Al to 2 Al; N to 1 Al (×2); Cl to 1 Al"}, "after": {"eV_against_the_top_on_the_structures_mesh": -0.62, "parting_Al1–Cl29_Å": 4.24, "bonded": "Al to 4 Al; N to 1 Al (×2); Cl to 1 Al"}}, "at_the_top": {"bonds_to_the_slab_Å": {"Al1–Al(s)": [3.05, 3.08], "N6–Al(s)": [2.13], "N24–Al(s)": [2.02], "Cl29–Al(s)": [2.34]}, "own_bonds_Å": {"Al1–N6": 1.94, "C2–N6": 1.49, "N6–C7": 1.48, "Al1–N15": 1.83, "C11–N15": 1.45, "N15–C16": 1.45, "Al1–N24": 2.0, "C20–N24": 1.49, "N24–C25": 1.49, "Al1–Cl29": 2.49}, "bader_charge_e": -1.28, "bader_charges_e": {"Al1": 2.27, "C2": 0.28, "N6": -1.49, "C7": 0.28, "C11": 0.36, "N15": -1.37, "C16": 0.35, "C20": 0.27, "N24": -1.5, "C25": 0.28, "Cl29": -0.9}, "work_function_eV": {"clean": 3.88, "with_it": 3.52}, "largest_move_of_a_slab_atom_Å": 0.37, "wavenumbers_cm-1": "36i 52 62 72 79 101 117 144 149 164 176 184 194 206 219 226 235 239 243 246 255 279 301 326 342 354 387 397 438 496 516 547 614 871 883 964 996 1006 1056 1061 1065 1073 1078 1086 1123 1124 1129 1145 1185 1194 1247 1367 1373 1393 1396 1404 1408 1417 1419 1423 1424 1430 1432 1434 1443 1449 1453 1463 1469 2811 2837 2851 2867 2871 2875 2898 2901 2937 2949 2951 2955 2977 2984 2996 3000 3023 3041", "structure_Å": "Al1 0.00 0.00 2.73; C2 2.61 1.19 2.86; H3 2.60 1.11 3.96; H4 3.26 2.03 2.58; H5 3.03 0.26 2.45; N6 1.24 1.44 2.33; C7 0.85 2.78 2.84; H8 -0.06 3.13 2.34; H9 1.65 3.50 2.63; H10 0.67 2.77 3.93; C11 0.46 0.26 5.59; H12 -0.18 0.25 6.50; H13 1.43 -0.20 5.88; H14 0.65 1.32 5.35; N15 -0.19 -0.43 4.50; C16 -0.50 -1.80 4.89; H17 -1.19 -1.82 5.75; H18 0.41 -2.37 5.18; H19 -0.97 -2.36 4.06; C20 -2.74 -0.47 2.74; H21 -2.73 -0.50 3.84; H22 -2.43 -1.45 2.35; H23 -3.78 -0.29 2.41; N24 -1.85 0.61 2.26; C25 -2.31 1.83 2.97; H26 -2.06 1.77 4.04; H27 -3.40 1.92 2.86; H28 -1.87 2.74 2.54; Cl29 1.61 -1.87 2.38; Al(s) 1.09 1.32 0.21; Al(s) -1.68 0.75 0.25; Al(s) 1.56 -1.39 0.09"}}, "notes": ["Whatever has over nine atoms other than H is in a wider cell than the rest. Each energy is taken against its own cell's clean slab."], "run_times": ["a search for a fragment's poses with the learned potential PET-MAD (173 atoms): 1,578 s on 16 vCPUs (Intel Xeon).", "a search for a step's saddles with the learned potential PET-MAD (173 atoms): 4,979 s on 16 vCPUs (Intel Xeon).", "rev-vdW-DF2 search for a saddle and its ends in our DFT code, with the learned potential PET-MAD choosing the steps, 2 runs (173 atoms): 1,133 to 2,655 s each on 16 vCPUs (AMD EPYC, Intel Xeon).", "rev-vdW-DF2 relaxation of a slab in our DFT code (144 atoms): 128 s on 16 vCPUs (Intel Xeon).", "rev-vdW-DF2 single point on a slab in our DFT code, with a search for lower electronic states, 2 runs (144 atoms): 99 to 707 s each on 16 vCPUs (AMD EPYC, Intel Xeon).", "r²SCAN+rVV10 single point on a slab in our DFT code, with a search for lower electronic states, 2 runs (144 to 173 atoms): 380 to 503 s each on 16 vCPUs (Intel Xeon).", "optB88-vdW single point on a slab in our DFT code, with a search for lower electronic states, 2 runs (144 to 173 atoms): 101 to 102 s each on 16 vCPUs (AMD EPYC, Intel Xeon).", "RPBE single point on a slab in our DFT code, with a search for lower electronic states, 2 runs (144 to 173 atoms): 76 to 167 s each on 16 vCPUs (AMD EPYC, Intel Xeon).", "searches for saddles and their ends with a learned potential, and not DFT (173 atoms): 24 s on one shared H100.", "a run of our DFT code that needed more memory (173 atoms): 270 s on 16 vCPUs (AMD EPYC).", "rev-vdW-DF2 single point on a slab in our DFT code, with a search for lower electronic states (173 atoms): 355 s on 32 vCPUs (AMD EPYC).", "rev-vdW-DF2 force constants of an adsorbate by finite differences in our DFT code, 5 runs (173 atoms): 1,279 to 4,457 s each on 16 vCPUs (AMD EPYC, Intel Xeon)."]}